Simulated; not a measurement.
{"formula": "Nd3Ir", "space_group": "Pnma", "property": "electric field gradients and quadrupole couplings", "method": {"name": "r²SCAN", "program": "our DFT code", "known_error": "These runs use our DFT code's usual PAW data, as the ground state did."}, "notes": ["The gradients are for atoms at rest. Vzz is the tensor's principal value of largest size. A coupling is the size of eQVzz/h, for the isotope's tabulated quadrupole moment Q (Stone, IAEA, INDC(NDS)-0833, 2021). A site's number counts its element's sites in the structure's order.", "Spin–orbit coupling is left out, which can move the gradients at and beside Ir. In our tests it moved some heavy elements' by next to nothing, and Bi's in Bi₂Se₃ by over half.", "The gradients are those of the magnetic state, whose order, uneven filling of the orbitals or slight distortion can give a site a gradient or an asymmetry that the structure's symmetry forbids. Where it makes a site's atoms differ, the largest is given. An NQR line leaves out the hyperfine field of that order, which would split it.", "In our tests on five metals of lanthanides with 4f in the core, each relaxed in both codes, our DFT code's and VASP's gradients at atoms other than the lanthanide and Pt differed by up to a quarter, and small ones and their asymmetries by more.", "Any hyperfine field from the 4f moments of Nd is left out.", "The remaining notes are on the crystal's structure and ground state.", "Nd is calculated as trivalent, with its 4f electrons held in the core, so their moment and levels are left out. Its PAW file is pslibrary's, regenerated with an added f projector that was set by agreement with VASP.", "The ground state's values with spin–orbit coupling are our DFT code's without it, plus the changes that VASP finds in r²SCAN, since our DFT code can't add it with our PAW files that hold 4f electrons in the core."], "caution": "The crystal's structure or ground state is in some doubt; see the notes after the results.", "values": {"sites": {"Nd1": {"Vzz_1e21_V_per_m2": null}, "Nd2": {"Vzz_1e21_V_per_m2": null}, "Ir": {"Vzz_1e21_V_per_m2": 20.9, "asymmetry": 0.59, "Vzz_axis": "along a", "isotope": "191Ir", "quadrupole_coupling_size_MHz": 412, "highest_NQR_line_MHz": 218}}}, "structure": {"cell": {"a": 7.347, "b": 9.898, "c": 6.578}, "sites": [["Nd", "4c", 0.0389, 0.25, 0.1435], ["Nd", "8d", 0.1706, 0.0665, 0.6757], ["Ir", "4c", 0.3804, 0.25, 0.9414]], "relaxed_in": "r²SCAN", "starting_structure": "a calculated one from the Materials Project"}, "ground_state": {"method": "r²SCAN", "program": "our DFT code", "energy_above_hull_meV_per_atom": 1, "magnetic_order_without_4f_moments": "ferromagnetic", "kind_of_order_is_decided_in_this_method": false}, "notes_on_the_results": {"notes": ["In 10²¹ V/m², Vzz comes out as −10.7 (asymmetry 0.76) at Nd1 and +7.97 (asymmetry 0.66) at Nd2. That isn't given as a value, since the 4f electrons are frozen as a round shell, which leaves out their own gradient.", "By Löwdin's projections in our DFT code, Ir's d orbitals hold 8.12 electrons, and dxy + dx²−y² − (dxz + dyz)/2 − dz² is +0.02, with z along the axis of Vzz. These counts move charge from anions to cations, so they compare only between sites with like neighbours, and to about 0.03 electron. A positive imbalance makes Vzz more positive, but uneven p orbitals, which aren't counted, often outweigh it.", "The gradient at Ir is less sure than the known error says.", "The remaining notes are on the crystal's structure and ground state.", "The magnetic order is undecided, since the lowest states are too close to rank with confidence. DFT often gives a metal weak moments, outside its 4f shells, that the real one lacks, so this one's may not be real. In the real crystal, ordered 4f spins can induce such weak moments, and set their order."]}, "run_times": {"this_property": ["Our DFT code, r²SCAN single point with electric field gradients (16 atoms, 420 k-points, spin-polarised): 8.1 min on 16 vCPUs (Intel Xeon).", "Our DFT code, r²SCAN single point with electric field gradients on a coarser k-mesh as a check (16 atoms, 200 k-points, spin-polarised): 3.4 min on 16 vCPUs (Intel Xeon).", "Our DFT code, r²SCAN single point, 2 runs (16 atoms, 200 k-points, spin-polarised): 98 s to 1.7 min each on 16 vCPUs (AMD EPYC).", "Together these used 3.9 vCPU-hours."]}}